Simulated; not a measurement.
{"formula": "La2Au4Zn3Al", "space_group": "P-4m2", "property": "surface energy and work function", "of": {"face": "(1 1 2)", "termination": "AuZn, with La2Au2ZnAl at 0.66 Å beneath it as cut"}, "method": {"name": "r²SCAN on a slab", "program": "dft", "known_error": "In our r²SCAN tests, work functions were 0.2 eV too low on average and up to 0.7 (37 faces of 16 crystals), and five elements' mean surface energies within 21% of measurement; compounds' are untested."}, "notes": ["The surface stress is rough: in our test on one face of a metal, it went from 0.8 to 1.9 N/m with the mesh and the thickness.", "The slab is bare and stoichiometric. A learned potential (PET-OMat) chose its cut and starting positions, from which r²SCAN relaxed it, with its middle held. A reconstruction may have been missed, and no other thickness was tried.", "The values leave out spin–orbit coupling."], "values": {"surface_energy_J_per_m2": 0.99, "work_function_eV": 3.73, "tensile_surface_stress_averaged_over_directions_N_per_m": 0.9, "outer_atoms_move_out_from_slab_middle_A": {"Zn": -0.04, "Au": -0.42}}, "structure": {"cell": {"a": 4.489, "c": 10.282}, "sites": [["La", "2g", 0, 0.5, 0.2489], ["Au", "1a", 0, 0, 0], ["Au", "1b", 0.5, 0.5, 0], ["Au", "2g", 0, 0.5, 0.6269], ["Zn", "1c", 0.5, 0.5, 0.5], ["Zn", "2g", 0, 0.5, 0.8724], ["Al", "1d", 0, 0, 0.5]], "relaxed_in": "r²SCAN", "starting_structure": "a calculated one from the Alexandria database", "slab": {"atoms": 40, "thickness_A": 10.8, "surface_cell": {"a": 6.35, "b": 12.08, "gamma": 90.0}}}, "ground_state": {"method": "r²SCAN", "program": "dft", "energy_above_hull_meV_per_atom": 14, "magnetic_order": "none"}, "notes_on_the_results": {"notes": ["The cut breaks 10.4 La–Au (3.40 to 3.42 Å), 7.8 Au–Zn (2.60 Å), 7.8 La–Zn (3.41 to 3.42 Å), 2.6 Au–Al (2.60 Å), 2.6 Au–Au (3.17 Å), 2.6 La–Al (3.42 Å) and 2.6 Zn–Al (3.17 Å) bonds per nm², for the two new faces together."]}, "run_times": {"this_property": ["The learned potential PET-OMat, first guess at the structure, which DFT may not use (10 atoms): 8 s on 4 vCPUs (AMD EPYC).", "The learned potential PET-OMat, screening and relaxations of candidate slabs, 3 runs (at most 112 atoms): from 44 s (1 face) to 6.5 min (13 faces) on 16 vCPUs (AMD EPYC), summing to 8.1 min.", "r²SCAN relaxation in a fixed cell, 4 runs (cell with vacuum): from 43 s (20 atoms, 81 k-points, 4 steps) to 2.5 min (30 atoms, 36 k-points, 6 steps) on 16 vCPUs (Intel Xeon), summing to 8.0 min.", "r²SCAN single point, 8 runs: from 16 s (10 atoms, 1,183 k-points) to 2.3 min (40 atoms, 45 k-points, cell with vacuum) on 16 vCPUs (Intel Xeon), summing to 11 min.", "Together these used 7.1 vCPU-hours.", "These runs were for 4 cuts of its faces together."]}}